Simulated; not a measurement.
{"formula": "C8H24InPSi2", "space_group": "P-1", "property": "effective masses", "method": {"name": "r²SCAN+rVV10 without spin–orbit coupling or phonons, as the bare bands' conductivity masses, averaged over each edge's carriers at 300 K", "program": "The DFT code and BoltzTraP2 26.3.1"}, "notes": ["A carrier's mass is the harmonic mean over directions.", "The distance to the next band is the least at one k-point, among the states within 0.1 eV of the edge.", "A density-of-states mass gives the effective density of states at 300 K, and can lie under the conductivity mass where a band isn't parabolic.", "Coordinates of k are in the reciprocal axes of the conventional cell.", "The remaining notes are on the crystal's structure and ground state.", "In a crystal of molecules, the gap in r²SCAN+rVV10 was typically 35 to 45% narrower than by G₀W₀ in our tests."], "caution": "Some of these results are doubtful; see the notes after them.", "values": {"electron_mass_mₑ": 0.58, "electron_masses_by_direction_mₑ": {"at 17° from [011]": 0.52, "at 25° from [1−11]": 0.59, "at 17° from [10−1]": 0.65}, "electron_density_of_states_mass_mₑ": 0.56, "effective_density_of_conduction_states_at_300_K_per_cm3": 1.1e+19, "conduction_bottom_at": "Γ", "distance_to_the_next_conduction_band_eV": 0.19, "hole_mass_mₑ": 17, "hole_masses_by_direction_mₑ": {"at 4° from [110]": 10, "at 7° from [1−10]": 24, "at 5° from the normal to the ab plane": 30}, "hole_density_of_states_mass_mₑ": 9.5, "effective_density_of_valence_states_at_300_K_per_cm3": 7.4e+20, "valence_top_at": "zone-boundary point k = (0, 0, 0.5)", "distance_to_the_next_valence_band_eV": 0.25}, "structure": {"cell": {"a": 9.098, "b": 9.261, "c": 9.454, "alpha": 77.65, "beta": 83.03, "gamma": 65.6}, "sites": [["In", "2i", 0.0471, 0.1569, 0.0701], ["Si", "2i", 0.1862, 0.1203, 0.6519], ["Si", "2i", 0.2479, 0.6872, 0.2508], ["C", "2i", 0.117, 0.1587, 0.4632], ["C", "2i", 0.133, 0.6214, 0.8672], ["C", "2i", 0.2502, 0.2833, 0.6695], ["C", "2i", 0.2258, 0.4902, 0.2926], ["C", "2i", 0.2993, 0.1178, 0.0788], ["C", "2i", 0.318, 0.7205, 0.4147], ["C", "2i", 0.3619, 0.9213, 0.6902], ["C", "2i", 0.4003, 0.6863, 0.0991], ["P", "2i", 0.0103, 0.887, 0.1809], ["H", "2i", 0.0187, 0.2774, 0.4371], ["H", "2i", 0.0757, 0.0687, 0.4462], ["H", "2i", 0.0681, 0.557, 0.837], ["H", "2i", 0.1516, 0.4025, 0.6496], ["H", "2i", 0.2099, 0.5437, 0.9565], ["H", "2i", 0.1464, 0.4838, 0.3879], ["H", "2i", 0.1759, 0.4708, 0.2024], ["H", "2i", 0.2165, 0.1569, 0.3849], ["H", "2i", 0.2352, 0.7193, 0.5083], ["H", "2i", 0.21, 0.6438, 0.7748], ["H", "2i", 0.2934, 0.2656, 0.7773], ["H", "2i", 0.3067, 0.2327, 0.078], ["H", "2i", 0.3529, 0.0348, 0.1774], ["H", "2i", 0.3303, 0.8357, 0.3941], ["H", "2i", 0.3309, 0.8214, 0.6821], ["H", "2i", 0.3483, 0.284, 0.5903], ["H", "2i", 0.3435, 0.3901, 0.3146], ["H", "2i", 0.3701, 0.068, -0.0139], ["H", "2i", 0.3657, 0.6699, -0.001], ["H", "2i", 0.4059, 0.8996, 0.7984], ["H", "2i", 0.4192, 0.7981, 0.0768], ["H", "2i", 0.4366, 0.6253, 0.4433], ["H", "2i", 0.4619, 0.9193, 0.6122], ["H", "2i", 0.4838, 0.4127, 0.8703]], "relaxed_in": "r²SCAN+rVV10", "starting_structure": "a calculated one from the Materials Project"}, "ground_state": {"method": "r²SCAN+rVV10", "program": "dft", "energy_above_hull_meV_per_atom": 72, "magnetic_order": "none"}, "notes_on_the_results": {"on_the_method": {"known_error": "We have no test on crystals of molecules or on bands as narrow as its holes', whose masses depend strongly on the functional, and whose real carriers often hop as small polarons."}}, "run_times": {"this_property": ["r²SCAN+rVV10 single point with band energies, 5 runs (72 atoms, 18 k-points): from 22 s (bands at 229 k-points) to 1.8 min (bands at 320 k-points) on 16 vCPUs, summing to 5.5 min.", "BoltzTraP2, band interpolation and Boltzmann transport (72 atoms, 7 bands, 482 irreducible k-points): 5 s on 4 vCPUs (AMD EPYC).", "Together these used 89 vCPU-minutes."]}}